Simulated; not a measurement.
{"formula": "CaCO3", "space_group": "R-3c", "property": "relaxed structure and ground state", "method": {"name": "HSEsol", "program": "dft", "in_general": "The crystal is relaxed with density functional theory in a plane-wave PAW code, using HSEsol, a hybrid of PBEsol with a quarter of exact exchange at short range, with spin. DFT starts from a learned potential's guess (PET-MAD or PET-OMat) where that lies near the starting structure, and from the starting structure too where the guess goes far. A few collinear magnetic orders are tried wherever a moment survives, and the relaxation keeps the starting symmetry unless such an order lowers it. All this is at 0 K, for perfectly ordered crystals, without zero-point energy, spin–orbit coupling, a Hubbard U or long-range dispersion forces. Here r²SCAN relaxes each crystal first and searches its magnetic orders. HSEsol then relaxes it again on a coarser k-mesh, and its energy is corrected to the usual mesh by the change that r²SCAN shows between the two. In HSE06, where we tested it, that leaves an error of about 2 meV per atom in an insulator, and up to 20 in a metal. Where both functionals give a crystal no moments and a gap of over 0.15 eV, and r²SCAN shows that the coarser mesh displaces its structure, that is corrected in the same way.", "caveats": ["HSEsol keeps HSE06's screening length, which HSE06's authors chose partly by its agreement with 13 solids' measured band gaps, and this crystal may have been among them."]}, "values": {"volume_Å3_per_atom": 12.02, "density_g_per_cm3": 2.77, "formation_energy_eV_per_atom": -2.418, "band_gap_eV": 7.11, "least_direct_gap_eV": 7.34, "magnetic_order": "none"}, "structure": {"cell": {"a": 4.968, "c": 16.873}, "sites": [["Ca", "6b", 0, 0, 0], ["C", "6a", 0, 0, 0.25], ["O", "18e", 0.257, 0, 0.25]], "relaxed_in": "HSEsol", "starting_structure": "a measured one from the Crystallography Open Database", "before_relaxation": {"space_group": "R-3c", "cell": {"a": 4.988, "c": 17.061}, "sites": [["Ca", "6b", 0, 0, 0], ["C", "6a", 0, 0, 0.25], ["O", "18e", 0.2567, 0, 0.25]]}}, "measured": ["Measured at 297 K: a = 4.988 Å and c = 17.061 Å (Markgraf and Reeder, American Mineralogist 70, 590, 1985; COD 9000965). The relaxed volume is 1.9% smaller. In the measured cell, the relaxed fractional coordinates put every atom within 0.01 Å of its measured place."], "notes_on_the_results": {"notes": ["Relaxed CaCO₃: space group R-3c, 10 atoms in the primitive cell, 12.02 Å³ per atom, 2.77 g/cm³", "Neighbours: Ca has 6 O at 2.34 Å [CaO₆ octahedron]. C has 3 O at 1.28 Å. O has 1 C at 1.28 Å and 2 Ca at 2.34 Å.", "Formation energy: −2.418 eV per atom, from fcc Ca (space group Fm-3m), graphite (space group P6_3/mmc) and O₂ molecules.", "Magnetism: no moments.", "r²SCAN had relaxed the crystal to 12.26 Å³ per atom.", "Band gap (HSEsol): 7.11 eV, indirect, from the zone-boundary point k = (0, 0.5, 1) to a point near k = (0, 0, 1.2). The least direct gap is 7.34 eV, at the zone-boundary point k = (0, 0.5, 1). On this structure r²SCAN's gap is 5.86 eV, and its least direct gap is 5.98 eV. Here k is in the reciprocal axes of the conventional cell."]}, "run_times": {"this_calculation": ["r²SCAN single point, 4 runs (10 atoms): from 1 s (25 k-points) to 8 s (108 k-points, spin-polarised) on 4 vCPUs (AMD EPYC), summing to 18 s.", "r²SCAN relaxation (10 atoms, 108 k-points, 4 steps): 7 s on 4 vCPUs (AMD EPYC).", "HSEsol relaxation (10 atoms, 25 k-points, 4 steps): 19 s on 16 vCPUs (AMD EPYC).", "r²SCAN single point with band energies, 2 runs (10 atoms, 108 k-points): 2 s (bands at 12 k-points) and 4 s (bands at 68 k-points) on 4 vCPUs (AMD EPYC).", "HSEsol single point with band energies (10 atoms, 50 k-points, bands at 4 k-points): 11 s on 16 vCPUs (AMD EPYC).", "Together these used 10 vCPU-minutes."]}}